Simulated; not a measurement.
{"formula": "Cs3Sb2Cl9", "space_group": "P-3m1", "property": "relaxed structure and ground state", "method": {"name": "rev-vdW-DF2", "program": "VASP 6.6.1", "in_general": "The crystal is relaxed with density functional theory in VASP, a plane-wave PAW code, using rev-vdW-DF2, a nonlocal van der Waals functional, with spin. DFT starts from a learned potential's guess (PET-MAD or PET-OMat) where that lies near the starting structure, and from the starting structure too where the guess goes far. A few collinear magnetic orders are tried wherever a moment survives, and the relaxation keeps the starting symmetry unless such an order lowers it. All this is at 0 K, for perfectly ordered crystals, without zero-point energy, spin–orbit coupling or a Hubbard U. VASP gives the energies, forces and stresses, and our own optimiser moves the atoms and the cell, with the stress corrected for the finite cutoff."}, "values": {"volume_Å3_per_atom": 32.51, "density_g_per_cm3": 3.51, "formation_energy_eV_per_atom": -1.603, "band_gap_eV": 2.29, "least_direct_gap_eV": 2.31, "magnetic_order": "none"}, "structure": {"cell": {"a": 7.526, "c": 9.279}, "sites": [["Cs", "1a", 0, 0, 0], ["Cs", "2d", "1/3", "2/3", 0.332], ["Sb", "2d", "1/3", "2/3", 0.8097], ["Cl", "3e", 0.5, 0, 0], ["Cl", "6i", 0.1704, 0.8296, 0.6616]], "relaxed_in": "rev-vdW-DF2", "starting_structure": "a measured one from the Crystallography Open Database", "before_relaxation": {"space_group": "P321", "cell": {"a": 7.633, "c": 9.345}, "sites": [["Cs", "1a", 0, 0, 0], ["Cs", "2d", "1/3", "2/3", 0.3241], ["Sb", "2d", "1/3", "2/3", 0.8139], ["Cl", "3e", 0.4706, 0, 0], ["Cl", "6g", 0.1517, 0.7947, 0.6781]]}}, "measured": ["The calculation began from the structure of COD 8104220 (Zeitschrift für Kristallographie 134, 142, 1971)."], "notes_on_the_results": {"notes": ["Relaxed Cs₃Sb₂Cl₉: space group P-3m1, 14 atoms in the primitive cell, 32.51 Å³ per atom, 3.51 g/cm³", "The crystal began in space group P321 with 14 atoms in the primitive cell, and ended within 0.03 Å of this higher symmetry.", "Neighbours: Cs1 has 12 Cl (6 at 3.76 and 6 at 3.85 Å) [CsCl₁₂ cuboctahedron]. Cs2 has 12 Cl (3 at 3.72, 6 at 3.76 and 3 at 3.77 Å) [CsCl₁₂ cuboctahedron]. Sb has 6 Cl (3 at 2.53 and 3 at 2.80 Å). Cl1 has 2 Sb at 2.80 Å (180° apart) and 4 Cs (2 at 3.76 and 2 at 3.77 Å). Cl2 has 1 Sb at 2.53 Å and 4 Cs (1 at 3.72, 2 at 3.76 and 1 at 3.85 Å).", "DFT ends in this structure both from the starting structure and from a learned potential's guess.", "Formation energy: −1.603 eV per atom, from bcc Cs (space group Im-3m), rhombohedral Sb (space group R-3m) and Cl₂ molecules.", "Magnetism: no moments survive from a start with parallel spins.", "Band gap (rev-vdW-DF2): 2.29 eV, indirect, from Γ to a point near k = (0, 0.17, 0.42). The least direct gap is 2.31 eV, at Γ. Here k is in the reciprocal axes of the conventional cell."]}, "run_times": {"this_calculation": ["VASP, rev-vdW-DF2 single point, 2 runs (14 atoms, 18 k-points, spin-polarised, light settings): 99 s to 1.7 min each on 16 vCPUs.", "The learned potential PET-OMat, finite-difference Hessian to precondition DFT's relaxation, 3 runs (14 atoms): 11 to 15 s each on 4 vCPUs (AMD EPYC), summing to 39 s.", "VASP, rev-vdW-DF2 relaxation, 3 runs (14 atoms): from 6.4 min (4×4×4 k-mesh, 3 steps) to 7.8 min (9 k-points, 8 steps) on 16 vCPUs, summing to 22 min.", "VASP, rev-vdW-DF2 single point with band energies (14 atoms, 18 k-points, bands at 38 k-points): 2.6 min on 16 vCPUs (Intel Xeon).", "Together these used 7.4 vCPU-hours."]}}